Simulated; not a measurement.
{"formula": "Au6In", "space_group": "R-3", "property": "electric field gradients and quadrupole couplings", "method": {"name": "r²SCAN", "program": "dft", "known_error": "These runs use's own PAW data, which differ from the ground state's."}, "notes": ["The gradients are for atoms at rest. Vzz is the tensor's principal value of largest size. A coupling is the size of eQVzz/h, for the isotope's tabulated quadrupole moment Q (Stone, IAEA, INDC(NDS)-0833, 2021).", "Spin–orbit coupling is left out, which can move the gradients at and beside Au and In. In our tests it moved some heavy elements' by next to nothing, and Bi's in Bi₂Se₃ by over half."], "caution": "Some of these results are doubtful; see the notes after them.", "values": {"sites": {"Au": {"Vzz_1e21_V_per_m2": -5.88, "asymmetry": 0.86, "Vzz_axis": "at right angles to c", "isotope": "197Au", "quadrupole_coupling_size_MHz": 77.7, "highest_NQR_line_MHz": 43.4}, "In": {"Vzz_1e21_V_per_m2": -0.67, "asymmetry": 0.0, "isotope": "115In", "quadrupole_coupling_size_MHz": 12.5, "highest_NQR_line_MHz": 2.08}}}, "structure": {"cell": {"a": 12.315, "c": 2.914}, "sites": [["Au", "18f", 0.0524, 0.2421, 0.6324], ["In", "3a", 0, 0, 0]], "relaxed_in": "r²SCAN", "starting_structure": "a calculated one from the Alexandria database"}, "ground_state": {"method": "r²SCAN", "program": "dft", "energy_above_hull_meV_per_atom": 66, "magnetic_order": "none"}, "notes_on_the_results": {"notes": ["By Löwdin's projections in the DFT code, Au's d orbitals hold 9.76 electrons, and dxy + dx²−y² − (dxz + dyz)/2 − dz² is −0.01, with z along the axis of Vzz. These counts move charge from anions to cations, so they compare only between sites with like neighbours, and to about 0.03 electron. A positive imbalance makes Vzz more positive, but uneven p orbitals, which aren't counted, often outweigh it.", "The gradient at Au is less sure than the known error says. Those of linear gold(I) were 11 to 38% too small, and those of square-planar gold(III) up to 1.9 mm/s off, most of all where the measured one is near zero.", "At In, a coarser mesh of k-points may change the gradient by up to a quarter, or by 0.04 × 10²¹ V/m² where it is small.", "Where the asymmetry is near 1, Vzz's sign and axis say little."]}, "run_times": {"this_property": ["r²SCAN single point with electric field gradients (7 atoms, 3,430 k-points): 60 s on 16 vCPUs (Intel Xeon).", "r²SCAN single point with electric field gradients on a coarser k-mesh as a check (7 atoms, 1,728 k-points): 1.8 min on 4 vCPUs (Intel Xeon).", "r²SCAN single point (7 atoms, 640 k-points): 27 s on 4 vCPUs (AMD EPYC).", "Together these used 25 vCPU-minutes."]}}